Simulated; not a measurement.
{"formula": "YAcNpO6", "space_group": "P-31c", "property": "refractive index and optical absorption", "method": {"name": "r²SCAN by independent particles, moved to HSE06's gap, without excitons, local fields, phonons or spin–orbit coupling", "program": "dft", "known_error": "We have no test on magnets, and in our tests on 54 other crystals with direct gaps over 1.2 eV, it missed the refractive index measured below the gap by 3% on average."}, "notes": ["In a magnet one shift for all transitions is crude, and those within an ion's own shell, which colour many such crystals, are missing. With Np, spin–orbit coupling could lower the edge by anything from almost nothing to about 1.2 eV, and no value from this spectrum is corrected for that. If p, d or f levels of Np form a band edge, spin–orbit coupling mixes them, which can brighten a weak or forbidden transition, though not one that parity forbids, and can shrink the spread between polarisations. r²SCAN misplaces the f levels of Np, so the transitions from or to them are unreliable.", "Spin–orbit coupling, which is left out, splits a partly filled f shell, and may change the gap and this spectrum markedly.", "The onsets share the error of HSE06's gap. We have no test on such magnets, and in our tests on four magnetic dioxides of actinides HSE06 missed the measured gap by 0.3 eV on average.", "The remaining notes are on the crystal's structure and ground state.", "A partly filled 5f shell has several states in r²SCAN, and a calculation can end in one that is up to 0.1 eV per atom above the lowest, with another gap and another ranking of the magnetic orders.", "The ground state's moments on neptunium are the spins alone, without the orbital moments that spin–orbit coupling brings. The real moments on neptunium, and their order, may be quite different, or they may vanish.", "r²SCAN puts the filled 5f levels of neptunium too high and the empty ones too low, so the real gap may be much wider than r²SCAN's, as it was by 1.5 to 2 eV in our tests of three dioxides.", "With spin–orbit coupling a gap in r²SCAN is usually too narrow, so it needn't be nearer the real one than the gap without.", "r²SCAN can choose the wrong magnetic order, or give one to a crystal that really has none."], "caution": "Some of these results are doubtful; see the notes after them.", "values": {"refractive_index_at_long_wavelengths": 1.97, "electronic_permittivity": 3.87, "refractive_index_at_589_nm": 2.01, "refractive_index_at_589_nm_by_polarisation": {"across c": 2.05, "along c": 1.93}, "birefringence_at_long_wavelengths": 0.108, "birefringence_at_589_nm": 0.117, "abbe_number": 31, "onset_of_direct_absorption_at_1_per_μm_eV": 4.01, "onset_above_band_gap_eV": 0.06, "onset_of_direct_absorption_at_10_per_μm_eV": 4.97, "direct_absorption_at_589_nm_per_μm": 0, "efficiency_of_an_ideal_solar_cell_0.5_μm_thick_by_direct_absorption_percent": 0.0}, "structure": {"cell": {"a": 5.805, "c": 10.248}, "sites": [["Y", "2c", "1/3", "2/3", 0.25], ["Ac", "2b", 0, 0, 0], ["Np", "2d", "2/3", "1/3", 0.25], ["O", "12i", 0.0249, 0.3742, 0.6417]], "relaxed_in": "r²SCAN", "starting_structure": "a calculated one from the Alexandria database"}, "ground_state": {"method": "r²SCAN", "program": "dft", "energy_above_hull_meV_per_atom": 0, "magnetic_order": "ferromagnetic", "kind_of_order_is_decided_in_this_method": false}, "notes_on_the_results": {"notes": ["Every transition is moved up by 1.77 eV, which makes the least direct gap 3.98 eV, as in HSE06. The band gap in HSE06 is 3.95 eV, and without phonons nothing is absorbed between the two.", "The transition across r²SCAN's least direct gap, at M, is forbidden or nearly so: its Kane energy 2|p|²/m is under 0.01 eV. The first transition at that point whose mean Kane energy is 1 eV or more lies 2.89 eV higher.", "Some polarisation reaches 1 per μm at 3.98 eV, but from 4.11 to 4.74 eV none does, and only at 4.79 eV do they all. By axis, it is first reached at 4.79 eV across c and 3.98 eV along c. In between, the strongest absorption falls back to 0.00 per μm, at 4.27 eV.", "Up to 11 eV, the mean ε₂, smoothed by 0.1 eV, has peaks of 3.2 at 5.5 eV, 4.3 at 8.1 eV and 3.2 at 9.4 eV.", "A weaker band lies below the main absorption, and the onset at 1 per μm may be either's.", "The remaining notes are on the crystal's structure and ground state.", "The magnetic order is undecided, since the lowest states are too close to rank with confidence."]}, "run_times": {"this_property": ["HSE06 single point, 2 runs (18 atoms, 32 k-points, spin-polarised): 82 s to 2.3 min each on 16 vCPUs.", "PBEsol+U single point, 2 runs (18 atoms, 12 k-points, spin-polarised): 11 to 16 s each on 4 vCPUs (Intel Xeon).", "PBEsol+U search for the lowest filling of the orbitals (18 atoms, 12 k-points, spin-polarised, light settings): 2.2 min on 4 vCPUs (Intel Xeon).", "r²SCAN single point with independent-particle optics, 2 runs (18 atoms, 196 k-points, spin-polarised): 43 s (1 k-point for the optics, 86 empty bands) and 12 min (119 empty bands, k·p interpolation between the k-points) on 16 vCPUs (Intel Xeon).", "Together these used 4.5 vCPU-hours."]}}